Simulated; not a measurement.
{"formula": "Ra3In2O6", "space_group": "I4/mmm", "property": "spin–orbit splittings at the band edges", "method": {"name": "r²SCAN with spin–orbit coupling", "program": "dft", "known_error": "In our tests on 11 semiconductors with no atom heavier than tellurium, r²SCAN's split-off energies were typically 5% under the measured ones (in Carrier and Wei, arXiv:cond-mat/0403409), while its gaps are usually too narrow, and its spin splittings have had only one test against measurement (Sakano et al., arXiv:1205.3005)."}, "notes": ["The bands, and so the gap, were made self-consistent with spin–orbit coupling, with no atom moved.", "The crystal has an inversion, which with time reversal keeps every level twofold, so no band's spins are split.", "Coordinates of k are in the reciprocal axes of the conventional cell.", "The remaining notes are on the crystal's structure and ground state.", "Nearly all the compounds of Ra from which the hull is built are copies of like elements' compounds, so a missing competing phase is likelier than usual.", "The gap of an oxide of Zn, Cd, In or tetravalent Sn in r²SCAN is often half the real one."], "structure": {"cell": {"a": 4.248, "c": 22.428}, "sites": [["Ra", "2a", 0, 0, 0], ["Ra", "4e", 0, 0, 0.1832], ["In", "4e", 0, 0, 0.3971], ["O", "4e", 0, 0, 0.3042], ["O", "8g", 0, 0.5, 0.0853]], "relaxed_in": "r²SCAN", "starting_structure": "a guess, made by putting other elements into another crystal's structure, with its cell estimated from like compounds, by learned potentials and a fit to DFT's volumes"}, "values": {"r²SCAN_gap_without_the_coupling_eV": 1.15, "r²SCAN_gap_with_the_coupling_eV": 1.16, "valence_top_at": "near k = (0.5, 0.5, 0.08)", "conduction_bottom_at": "Γ", "valence_spin_splitting_meV": 0, "valence_spin_splitting_coefficient_α_eV_Å": 0, "conduction_spin_splitting_meV": 0, "conduction_spin_splitting_coefficient_α_eV_Å": 0}, "ground_state": {"method": "r²SCAN", "program": "dft", "energy_above_hull_meV_per_atom": 0, "magnetic_order": "none"}, "notes_on_the_results": {"notes": ["Without the coupling, neither edge is a threefold level that lies clear of the other bands, so no split-off energy is given."]}, "run_times": {"this_property": ["r²SCAN+SOC single point with band energies (11 atoms, 49 k-points, with a search for the band edges over many further k-points): 2.6 min on 16 vCPUs (Intel Xeon)."]}}